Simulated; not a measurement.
{"material": "amorphous SiO₂/largely crystalline HfO₂ with an oxide layer of 50% Eu and 50% Nb", "family": "dipole layers between amorphous silica and largely crystalline hafnia", "design": {"dopant": "Eu", "codopant": "Nb", "share": 50}, "added_cations_1e14_per_cm2": {"Eu": 3.63, "Nb": 3.63}, "method": "Learned potentials made this structure. NEP89 quenched the two films, and PET-MAD relaxed them, and then, with every mass set to 25 u, melted the middle of the stack at 5000 K, held it at 3200 K for 4.5 ps, cooled it to 1400 K in 9 ps and then to 100 K, and relaxed it. r²SCAN in VASP at 420 eV (PAW, Γ point, dipole correction) then relaxed it for up to 12 steps, towards 0.12 eV/Å. Atoms tagged 0 stayed where the potentials put them, and those tagged 2 moved as one body. A threshold shift is the vacuum step of a blank, which is the same stack with a layer of HfO₂, less this stack's. The learned potential is poor for open 4f shells, so it melted Y in place of Eu, and only the DFT relaxation tells the two apart. There Eu is trivalent, with its 4f electrons held in the core, so their levels are left out of the gap. Our DFT code has no PAW file of Eu, Gd or Yb with 4f in the core, so VASP calculated these cells. The undoped ones are our DFT code's.", "check_against_measurements": "This method missed its check: for six elements, differences between mean shifts were 0.32 V off, where 0.25 was allowed and predicting no change gives 0.44. That supports a large change's direction, and not its size. The other quantities are unchecked. No measured shift was compared for Eu. No measured shift was compared for Nb.", "limits": "There is no silicon channel, gate metal or fixed charge, and the layer was put at the interface by hand. The potentials have no explicit long-range electrostatics. PET-MAD's energies favour large dipoles more than r²SCAN's do, so it probably exaggerates differences between layers. The slab's free faces can set its gap. The melt's height is fixed by an assumed volume for each oxide, which the added thickness mostly repeats.", "note": "This is one small glass. Its step scatters from glass to glass by 0.6 to 1.2 V, depending on the layer, so only the mean of many is a prediction. A state's shares are of its weight inside VASP's PAW spheres, and another division would give other shares.", "zero_of_the_shifts": "The blank only adds HfO₂ to HfO₂, which should shift nothing, yet its vacuum step lies 0.26 ± 0.05 V from that of the stack with no layer, for an unknown cause. So the zero of these shifts is unsure by about that much, and those from the blank were mostly more negative than the measured ones. This layer's mean shift is negative from the blank and positive from the stack with no layer, so the calculation doesn't show which way it moves a threshold.", "threshold_shift_of_all_cells_V": {"mean": -0.213, "standard_error": 0.067, "cells": 127, "mean_from_the_stack_with_no_layer": 0.052}, "r2SCAN": {"vacuum_step_hafnia_less_silica_eV": -1.61, "slab_gap_eV": 2.809, "highest_filled_state_shares": {"O": 0.91, "Si": 0.0, "Hf": 0.04, "Eu": 0.04, "Nb": 0.01}, "lowest_empty_state_shares": {"O": 0.17, "Si": 0.01, "Hf": 0.03, "Eu": 0.03, "Nb": 0.77}, "threshold_shift_V": 0.876, "largest_force_left_eV_per_angstrom": 0.303, "dopants": {"Eu": {"effective_coordination_number": 5.22, "oxygen_bond_angstrom": 2.288, "share_of_its_oxygens_on_Si": 0.29, "share_of_its_oxygens_on_Hf": 0.67}, "Nb": {"effective_coordination_number": 4.63, "oxygen_bond_angstrom": 1.933, "share_of_its_oxygens_on_Si": 0.5, "share_of_its_oxygens_on_Hf": 0.44}}, "Si_O_Si_bridges": 40, "oxygens_on_one_Si": 16, "O_O_bonds": 0}, "structure_from_the_learned_potentials": {"cell_angstrom": [10.5, 10.5, 29.0], "elements": "O O Si O O O O O O O Si O O O Si Si O O Si Si O O Si Si O O Si O Si Si O Si Si Si Si Si O Si Si O Si O Si O O O O O Si O O O O O O Si O O O O O O O Si O O Si O O O O O O Hf Hf Hf O O O Hf O O O O O Hf O O O Hf Hf Hf O O O Hf O O O O O Hf O O O O O O O Hf O O O O Hf O Hf O O Hf Hf O O O Hf O O O O O Hf O Hf Hf Hf Hf O Hf O O O Hf O Hf O O O O O Eu O Eu O O Nb Nb Nb O O Nb O O O O Eu Eu O O", "tags": "101000101101001011110110100000111000111111111010111100001000001000010111221122212111221111121222212112122121221211111212211122222221111211122221111111111111111111111111", "positions_angstrom": [[8.509, 8.913, 9.844], [10.096, 2.97, 5.925], [1.35, 9.562, 10.912], [10.276, 7.886, 8.048], [8.275, 9.634, 7.404], [0.673, 5.413, 7.166], [0.276, 4.245, 10.752], [6.567, 9.819, 5.26], [1.3, 6.236, 9.546], [2.775, 10.234, 11.196], [7.968, 6.648, 6.274], [4.487, 0.506, 20.359], [10.433, 0.871, 7.469], [6.603, 4.826, 8.266], [0.297, 1.696, 17.007], [10.237, 1.318, 5.914], [4.256, 7.313, 11.637], [6.2, 4.672, 11.119], [3.282, 0.837, 12.259], [1.671, 5.071, 10.594], [8.426, 7.992, 5.418], [3.784, 1.999, 11.206], [9.64, 4.533, 14.154], [3.906, 7.888, 7.824], [6.237, 6.909, 9.9], [9.047, 0.356, 5.29], [1.273, 0.52, 8.3], [5.052, 3.951, 6.444], [8.095, 9.594, 5.792], [8.754, 8.41, 8.356], [9.308, 4.282, 15.772], [2.738, 7.29, 12.25], [3.256, 2.54, 9.72], [2.573, 0.771, 5.76], [4.541, 2.48, 6.895], [5.128, 10.182, 5.925], [6.386, 2.513, 12.97], [1.584, 3.327, 14.916], [7.636, 9.309, 11.154], [4.319, 7.778, 16.121], [6.822, 5.396, 9.82], [6.797, 6.611, 14.486], [5.156, 7.954, 10.458], [2.803, 4.076, 9.984], [2.239, 5.731, 11.992], [2.347, 10.496, 7.196], [8.414, 4.172, 13.198], [4.578, 6.407, 7.675], [9.402, 4.066, 9.896], [8.61, 2.854, 10.63], [8.165, 8.416, 12.336], [8.466, 5.383, 9.985], [7.896, 7.128, 7.843], [5.435, 1.147, 6.607], [3.135, 2.264, 6.099], [9.962, 4.317, 6.887], [1.582, 7.108, 16.777], [4.354, 2.448, 8.501], [2.32, 7.533, 7.585], [6.473, 6.124, 5.916], [8.878, 5.3, 6.164], [1.109, 0.936, 5.08], [4.118, 8.436, 9.316], [0.96, 6.769, 8.06], [9.624, 3.639, 8.334], [4.681, 8.892, 6.81], [5.628, 5.337, 7.067], [1.929, 1.738, 9.171], [3.78, 10.468, 5.001], [0.198, 10.228, 11.893], [5.245, 4.687, 15.512], [0.935, 9.857, 9.389], [5.668, 5.631, 21.989], [6.923, 2.129, 23.57], [3.165, 0.439, 18.754], [0.513, 2.272, 19.878], [8.391, 5.633, 22.175], [5.668, 2.129, 21.988], [5.631, 0.38, 23.945], [3.271, 7.525, 18.334], [5.629, 7.386, 23.944], [4.348, 2.094, 18.224], [7.09, 8.65, 17.757], [0.57, 3.829, 13.751], [0.376, 3.881, 23.936], [9.507, 7.381, 22.463], [4.485, 5.78, 17.986], [1.804, 9.334, 18.247], [1.681, 3.901, 19.598], [0.469, 9.072, 16.654], [5.845, 6.403, 16.202], [6.925, 9.128, 23.57], [4.437, 7.244, 20.169], [3.143, 2.132, 22.184], [5.671, 9.126, 21.986], [9.505, 3.881, 22.462], [0.377, 0.38, 23.937], [7.784, 9.808, 15.296], [8.393, 9.13, 22.176], [9.736, 3.856, 20.391], [10.04, 0.32, 16.852], [4.255, 7.384, 22.474], [5.086, 10.373, 15.971], [8.072, 7.379, 23.993], [2.817, 3.881, 23.996], [9.737, 7.33, 20.322], [5.629, 3.883, 23.945], [7.072, 7.012, 19.852], [8.07, 3.881, 23.988], [1.668, 9.13, 23.57], [7.286, 2.178, 16.681], [0.375, 7.381, 23.937], [7.395, 5.757, 17.37], [4.604, 3.903, 20.388], [0.555, 5.497, 19.939], [2.939, 7.953, 13.715], [5.696, 2.158, 19.768], [0.419, 5.625, 21.98], [2.299, 9.898, 15.744], [1.669, 5.629, 23.569], [6.924, 5.631, 23.57], [9.821, 8.836, 18.362], [9.794, 0.397, 20.321], [1.92, 1.325, 13.092], [9.506, 0.382, 22.464], [3.14, 9.134, 22.184], [2.816, 0.382, 23.999], [3.141, 5.633, 22.183], [0.416, 2.129, 21.982], [8.072, 0.38, 23.992], [4.257, 0.382, 22.475], [1.792, 0.524, 20.177], [8.474, 7.304, 18.457], [6.899, 0.107, 16.776], [0.464, 9.293, 19.922], [4.257, 3.884, 22.473], [1.795, 7.055, 19.572], [8.125, 3.686, 17.491], [10.096, 6.105, 14.374], [0.418, 9.126, 21.982], [8.389, 2.13, 22.176], [1.67, 2.131, 23.568], [2.815, 7.381, 23.997], [5.63, 5.565, 19.815], [6.027, 9.224, 10.922], [9.878, 2.66, 17.976], [1.527, 4.46, 16.161], [6.738, 0.626, 18.936], [4.267, 9.245, 18.456], [8.498, 8.069, 14.335], [9.53, 7.527, 16.36], [6.013, 9.133, 19.754], [9.277, 1.531, 13.541], [0.704, 2.016, 15.453], [0.292, 0.479, 13.598], [0.172, 5.948, 16.334], [3.828, 9.35, 14.964], [4.144, 0.061, 13.393], [1.552, 8.059, 11.417], [7.962, 2.1, 12.231], [9.954, 5.617, 18.109], [1.657, 1.716, 17.891], [3.129, 3.027, 14.898], [0.036, 9.41, 14.559], [6.213, 4.711, 13.258], [3.77, 3.746, 16.86], [7.788, 0.408, 11.502], [6.857, 3.794, 19.105]]}, "structure_after_r2SCAN": {"cell_angstrom": [10.5, 10.5, 29.0], "elements": "O O Si O O O O O O O Si O O O Si Si O O Si Si O O Si Si O O Si O Si Si O Si Si Si Si Si O Si Si O Si O Si O O O O O Si O O O O O O Si O O O O O O O Si O O Si O O O O O O Hf Hf Hf O O O Hf O O O O O Hf O O O Hf Hf Hf O O O Hf O O O O O Hf O O O O O O O Hf O O O O Hf O Hf O O Hf Hf O O O Hf O O O O O Hf O Hf Hf Hf Hf O Hf O O O Hf O Hf O O O O O Eu O Eu O O Nb Nb Nb O O Nb O O O O Eu Eu O O", "tags": "101000101101001011110110100000111000111111111010111100001000001000010111221122212111221111121222212112122121221211111212211122222221111211122221111111111111111111111111", "positions_angstrom": [[8.517, 8.934, 9.827], [10.096, 2.97, 5.925], [1.355, 9.554, 10.896], [10.276, 7.886, 8.048], [8.275, 9.634, 7.404], [0.673, 5.413, 7.166], [0.255, 4.216, 10.748], [6.567, 9.819, 5.26], [1.293, 6.215, 9.541], [2.798, 10.203, 11.146], [7.968, 6.648, 6.274], [4.573, 0.419, 20.187], [10.433, 0.871, 7.469], [6.603, 4.826, 8.266], [0.411, 1.621, 16.853], [10.237, 1.318, 5.914], [4.245, 7.269, 11.608], [6.115, 4.584, 11.027], [3.349, 0.793, 12.198], [1.648, 5.042, 10.585], [8.426, 7.992, 5.418], [3.834, 1.967, 11.164], [9.72, 4.422, 13.996], [3.906, 7.888, 7.824], [6.241, 6.895, 9.91], [9.047, 0.356, 5.29], [1.273, 0.52, 8.3], [5.052, 3.951, 6.444], [8.095, 9.594, 5.792], [8.754, 8.41, 8.356], [9.417, 4.17, 15.618], [2.727, 7.252, 12.218], [3.26, 2.53, 9.71], [2.573, 0.771, 5.76], [4.541, 2.48, 6.895], [5.128, 10.182, 5.925], [6.411, 2.417, 12.963], [1.723, 3.264, 14.702], [7.591, 9.235, 11.115], [4.383, 7.698, 16.053], [6.803, 5.372, 9.811], [6.814, 6.579, 14.391], [5.141, 7.933, 10.439], [2.796, 4.056, 10.004], [2.205, 5.703, 11.988], [2.347, 10.496, 7.196], [8.453, 4.098, 13.086], [4.578, 6.407, 7.675], [9.378, 4.017, 9.901], [8.614, 2.76, 10.593], [8.01, 8.172, 12.188], [8.439, 5.33, 10.021], [7.896, 7.128, 7.843], [5.435, 1.147, 6.607], [3.135, 2.264, 6.099], [9.962, 4.317, 6.887], [1.695, 7.038, 16.624], [4.354, 2.448, 8.501], [2.32, 7.533, 7.585], [6.473, 6.124, 5.916], [8.878, 5.3, 6.164], [1.109, 0.936, 5.08], [4.093, 8.423, 9.315], [0.96, 6.769, 8.06], [9.624, 3.639, 8.334], [4.681, 8.892, 6.81], [5.628, 5.337, 7.067], [1.926, 1.734, 9.173], [3.78, 10.468, 5.001], [0.226, 10.223, 11.895], [5.37, 4.642, 15.482], [0.931, 9.848, 9.377], [5.737, 5.527, 21.804], [6.991, 2.025, 23.385], [3.247, 0.329, 18.604], [0.603, 2.176, 19.717], [8.46, 5.529, 21.99], [5.737, 2.025, 21.803], [5.699, 0.276, 23.76], [3.358, 7.438, 18.178], [5.698, 7.282, 23.759], [4.444, 1.943, 18.06], [7.198, 8.524, 17.526], [0.65, 3.726, 13.576], [0.445, 3.777, 23.752], [9.576, 7.277, 22.278], [4.588, 5.717, 17.864], [1.887, 9.222, 18.121], [1.763, 3.795, 19.442], [0.568, 8.966, 16.522], [5.957, 6.375, 16.127], [6.994, 9.024, 23.385], [4.515, 7.14, 20.024], [3.212, 2.028, 21.999], [5.74, 9.022, 21.802], [9.574, 3.777, 22.277], [0.445, 0.276, 23.752], [7.931, 9.797, 15.116], [8.461, 9.026, 21.991], [9.816, 3.746, 20.212], [10.172, 0.244, 16.608], [4.324, 7.28, 22.29], [5.215, 10.306, 15.874], [8.141, 7.275, 23.808], [2.886, 3.777, 23.812], [9.815, 7.227, 20.137], [5.698, 3.779, 23.76], [7.16, 6.874, 19.633], [8.139, 3.777, 23.804], [1.736, 9.026, 23.385], [7.428, 2.105, 16.512], [0.444, 7.277, 23.752], [7.54, 5.657, 17.186], [4.683, 3.79, 20.208], [0.641, 5.39, 19.773], [2.956, 7.884, 13.691], [5.776, 2.058, 19.594], [0.488, 5.521, 21.796], [2.383, 9.909, 15.667], [1.738, 5.525, 23.384], [6.993, 5.527, 23.385], [9.891, 8.783, 18.202], [9.865, 0.307, 20.146], [2.009, 1.277, 13.057], [9.575, 0.278, 22.279], [3.209, 9.03, 21.999], [2.885, 0.278, 23.814], [3.21, 5.529, 21.998], [0.484, 2.025, 21.797], [8.141, 0.276, 23.807], [4.326, 0.278, 22.29], [1.868, 0.42, 20.024], [8.589, 7.201, 18.277], [7.039, 0.044, 16.606], [0.538, 9.216, 19.755], [4.326, 3.779, 22.288], [1.878, 6.915, 19.383], [8.23, 3.612, 17.344], [10.188, 5.996, 14.212], [0.486, 9.022, 21.797], [8.458, 2.026, 21.991], [1.738, 2.026, 23.384], [2.884, 7.277, 23.812], [5.704, 5.465, 19.672], [5.985, 9.238, 10.858], [9.97, 2.56, 17.813], [1.651, 4.376, 15.973], [6.858, 0.564, 18.755], [4.342, 9.151, 18.314], [8.588, 7.971, 14.179], [9.623, 7.436, 16.237], [6.142, 9.044, 19.581], [9.352, 1.488, 13.579], [0.873, 1.97, 15.322], [0.383, 0.421, 13.651], [0.277, 5.849, 16.178], [3.916, 9.292, 14.874], [4.233, -0.01, 13.297], [1.552, 8.048, 11.404], [8.017, 2.009, 12.242], [10.044, 5.489, 17.967], [1.746, 1.617, 17.766], [3.279, 3.026, 14.668], [0.187, 9.21, 14.436], [6.15, 4.648, 13.192], [3.848, 3.671, 16.758], [7.833, 0.276, 11.585], [6.904, 3.702, 18.909]]}, "run_times": ["melt and quench of 2 cells with the learned potential PET-MAD, 64 runs (168 atoms): 2,501 to 6,194 s each on 4 vCPUs (AMD EPYC, Intel Xeon).", "r²SCAN relaxation in VASP, 128 runs (168 atoms): 1,434 to 18,487 s each on 16 vCPUs (AMD EPYC, Intel Xeon).", "HSE06 single point in VASP, 4 runs (168 atoms): 1,682 to 2,807 s each on 16 vCPUs (AMD EPYC, Intel Xeon)."]}